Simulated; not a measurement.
{"formula": "CaTeO3", "space_group": "P2_1", "property": "orbital make-up of the electronic states", "method": {"name": "r²SCAN, with Löwdin's projections of the states", "program": "our DFT code", "known_error": "In our tests on 61 crystals, our DFT code and VASP agreed within 0.05 eV on a centre and 1 point on a share nine times in ten, but another choice of orbitals often changes a share by 10 to 60% of itself, and typically moves a centre by 0.1 eV, or by 0.3 for an early metal's d and 0.7 for a metal's p."}, "notes": ["Our DFT code projects the states on free atoms' orbitals, made orthogonal by Löwdin's method, and our own script averages over energy, so counts and shares are approximate.", "A shell's centre is the mean energy of the middle 80% of its filled states, over all its element's atoms, and its marks are the means around their 10% and 90% points. Its count includes its share of the bonds, so a formally empty shell has one too.", "What a shell has below the lowest energy that is counted, as in the 2s bands of N, O and F, is left out, so its count can be short.", "Energies are from the valence-band top, and states are counted down to −12 eV, or −17 for Te 5s. A shell may have gaps between its marks, so its centre is a mean and needn't be a level. Weight in a distant band can pull a mark far out, and the centre too.", "The shares of the highest filled and the lowest empty state are means over any states that are degenerate with them. Those within 0.3 eV can differ, since a flatter band nearby can outweigh that state.", "The rest of the states lies in shells that aren't named, such as most elements' outer s, or in no orbital, as between the atoms. Most metals' empty p shells aren't projected on, so their neighbours' counts and shares take in part of that weight.", "The empty d shell of Ca is projected on for the shares, and not for the counts.", "The d shell of Ca is wide enough to take in part of the neighbours' states, so its weight in the filled states can be too high.", "These states are calculated without spin–orbit coupling, which would split Te 5p.", "The remaining notes are on the crystal's structure and ground state.", "A real form can lie above another if it is made at high pressure or temperature. DFT can also misrank two forms, as r²SCAN puts rutile above anatase, and hcp Co above bcc.", "The gap in r²SCAN is typically 20 to 30% too narrow, by our tests."], "caution": "The crystal's structure or ground state is in some doubt; see the notes after the results.", "structure": {"cell": {"a": 8.517, "b": 5.684, "c": 11.34, "beta": 110.09}, "sites": [["Ca", "2a", 0.0021, 0, 0.132], ["Ca", "2a", 0.0216, 0.9279, 0.6171], ["Ca", "2a", 0.297, 0.9829, 0.9474], ["Te", "2a", 0.2542, 0.4926, 0.1704], ["Te", "2a", 0.3069, 0.9059, 0.4728], ["Te", "2a", 0.3304, 0.4217, 0.7529], ["O", "2a", 0.0749, 0.395, 0.217], ["O", "2a", 0.1527, 0.2334, 0.7575], ["O", "2a", 0.1531, 0.726, 0.0513], ["O", "2a", 0.1719, 0.1454, 0.4952], ["O", "2a", 0.1821, 0.6733, 0.5157], ["O", "2a", 0.2061, 0.2572, 0.0474], ["O", "2a", 0.2372, 0.6952, 0.7944], ["O", "2a", 0.2397, 0.8764, 0.2997], ["O", "2a", 0.4701, 0.3127, 0.9104]], "relaxed_in": "r²SCAN", "starting_structure": "a calculated one from the Materials Project"}, "values": {"filled_shells": {"Te 5s": {"electrons_per_atom": 1.3, "centre_eV": -7.96, "lower_mark_eV": -9.2, "upper_mark_eV": -1.0}, "Te 5p": {"electrons_per_atom": 2.0, "centre_eV": -3.84, "lower_mark_eV": -5.1, "upper_mark_eV": -1.2}, "O 2p": {"electrons_per_atom": 5.1, "centre_eV": -2.08, "lower_mark_eV": -4.7, "upper_mark_eV": -0.6}}, "shares_within_0.3_eV_of_the_valence_band_top_percent": {"O 2p": 79, "Te 5p": 9, "Te 5s": 8, "Ca 3d": 2, "the rest": 3}, "shares_within_0.3_eV_of_the_conduction_band_bottom_percent": {"Te 5p": 52, "O 2p": 25, "Ca 3d": 3, "Te 5s": 1, "the rest": 19}, "shares_of_the_highest_filled_state_percent": {"O 2p": 78, "Te 5s": 9, "Te 5p": 9, "Ca 3d": 1, "the rest": 3}, "shares_of_the_lowest_empty_state_percent": {"Te 5p": 55, "O 2p": 23, "Ca 3d": 3, "the rest": 19}}, "ground_state": {"method": "r²SCAN", "program": "our DFT code", "energy_above_hull_meV_per_atom": 16, "magnetic_order": "none"}, "notes_on_the_results": {"notes": ["The remaining notes are on the crystal's structure and ground state.", "The crystal lies 16 meV per atom above another structure of this formula, in space group P4_3."]}, "run_times": {"this_property": ["Our DFT code, r²SCAN single point with density of states, 2 runs (30 atoms, 60 k-points, 420-point k-mesh for the density of states): 3.1 to 3.4 min each on 16 vCPUs (AMD EPYC).", "Of these, the runs added for the analysis of the shells (methods run: r²SCAN) used 49 vCPU-minutes.", "Of these, the runs added for the analysis of the band edges (methods run: r²SCAN) used 54 vCPU-minutes.", "A calculation may also rest on runs that weren't added for it."]}}